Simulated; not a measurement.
{"formula": "Pb6SeS5", "space_group": "C2/m", "property": "spin–orbit splittings at the band edges", "method": {"name": "r²SCAN with spin–orbit coupling", "program": "dft", "known_error": "In our tests on 11 semiconductors with no atom heavier than tellurium, r²SCAN's split-off energies were typically 5% under the measured ones (in Carrier and Wei, arXiv:cond-mat/0403409), while its gaps are usually too narrow, and its spin splittings have had only one test against measurement (Sakano et al., arXiv:1205.3005)."}, "notes": ["The bands, and so the gap, were made self-consistent with spin–orbit coupling, with no atom moved.", "The crystal has an inversion, which with time reversal keeps every level twofold, so no band's spins are split.", "The remaining notes are on the crystal's structure and ground state.", "The ground state's two gaps alone don't show whether spin–orbit coupling has inverted the bands.", "Without spin–orbit coupling, the gap in r²SCAN+rVV10 of a compound of Pb, Bi or Po can be far wider than the real one, as it is in PbTe and Bi₂Te₃.", "With spin–orbit coupling a gap in r²SCAN+rVV10 is usually too narrow, unless the bands are inverted, so it needn't be nearer the real one than the gap without."], "caution": "Some of these results are doubtful; see the notes after them.", "structure": {"cell": {"a": 7.317, "b": 12.682, "c": 7.319, "beta": 109.51}, "sites": [["Pb", "4i", 0.2546, 0, 0.7455], ["Pb", "8j", 0.2459, 0.3303, 0.7476], ["Se", "2a", 0, 0, 0], ["S", "2d", 0, 0.5, 0.5], ["S", "4g", 0, 0.3321, 0], ["S", "4h", 0, 0.1639, 0.5]], "relaxed_in": "r²SCAN+rVV10", "starting_structure": "a calculated one from the Alexandria database"}, "values": {"r²SCAN_gap_without_the_coupling_eV": 0.62, "r²SCAN_gap_with_the_coupling_eV": 0.12, "valence_top_at": "Γ", "conduction_bottom_at": "Γ", "valence_spin_splitting_meV": 0, "valence_spin_splitting_coefficient_α_eV_Å": 0, "conduction_spin_splitting_meV": 0, "conduction_spin_splitting_coefficient_α_eV_Å": 0}, "ground_state": {"method": "r²SCAN+rVV10", "program": "dft", "energy_above_hull_meV_per_atom": 3, "magnetic_order": "none"}, "notes_on_the_results": {"notes": ["In so narrow a gap the coupling may have inverted the bands, which this calculation doesn't check.", "Without the coupling, neither edge is a threefold level that lies clear of the other bands, so no split-off energy is given."]}, "run_times": {"this_property": ["r²SCAN single point, 2 runs (12 atoms): 14 s (36 k-points) and 28 s (5×5×5 k-mesh) on 4 vCPUs (Intel Xeon).", "r²SCAN single point with band energies, 2 runs (12 atoms, 80 k-points): 11 s (bands at 32 k-points) and 35 s (bands at 129 k-points) on 16 vCPUs (Intel Xeon).", "r²SCAN+SOC single point with band energies (12 atoms, 60 k-points, with a search for the band edges over many further k-points): 19 s on 16 vCPUs (AMD EPYC).", "Together these used 20 vCPU-minutes."]}}